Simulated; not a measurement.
{"formula": "K3Co2F7", "space_group": "C2", "property": "infrared spectrum", "method": {"name": "r²SCAN+U (U = 2.3 eV on Co), from the harmonic vibrations at Γ and the Born charges, with those charges from Berry phases, and with the electronic permittivity in HSE06", "program": "dft", "known_error": "In our tests of r²SCAN on 200 measured infrared and Raman lines of 41 crystals, half of the frequencies were within 1.6% and nine in ten within 7%, soft ones worst, but no intensity was compared with a measurement; none of those tests was on a magnet."}, "notes": ["In our tests HSE06's electronic permittivity was 5% below the measured one in MnO, and 7 to 25% below PBEsol+U's in four oxides.", "By symmetry, the optical modes are 16A + 17B, seen in both Raman and infrared spectra.", "Only a few kinds of bond are examined in naming a mode's motion, so it may also stretch others.", "The magnetic order has less symmetry than the atoms, and the modes are averaged over its domains, so any splitting that it causes is left out.", "The lines are at their harmonic, transverse frequencies. Stability away from Γ wasn't calculated. Intensities are areas, averaged over directions and for a mole of the formula as it's written. A relative one has the largest as 100. Brackets give the direction of the field that is absorbed. Only the main shares of the kinetic energy are given.", "The remaining notes are on the crystal's structure and ground state.", "In our tests on five chlorides and bromides, the gap in r²SCAN with a U was up to 1.5 eV too narrow. We have tested no fluoride, whose gap may be several eV too narrow.", "r²SCAN+U can choose the wrong magnetic order, or give one to a crystal that really has none.", "With a U, an order of the d orbitals can distort a crystal far more than it really does."], "structure": {"cell": {"a": 21.519, "b": 4.065, "c": 4.065, "beta": 100.87}, "sites": [["K", "2a", 0, 0, 0], ["K", "4c", 0.1844, 0.0068, 0.1819], ["Co", "4c", 0.0967, 0.5039, 0.5972], ["F", "2b", 0, 0.5075, 0.5], ["F", "4c", 0.0951, 0.0037, 0.5958], ["F", "4c", 0.0951, 0.5034, 0.096], ["F", "4c", 0.1923, 0.5004, 0.6957]], "relaxed_in": "r²SCAN+U (U = 2.3 eV on Co)", "starting_structure": "a calculated one from the Materials Project"}, "values": {"infrared_active_lines": 33, "strongest_line_cm-1": 378, "its_intensity_km_per_mol": 345, "total_intensity_km_per_mol": 2313, "highest_polar_longitudinal_frequency_cm-1": 515, "lines": [{"frequency_cm-1": 66, "symmetry": "B (⊥ b)", "relative_intensity": 0, "raman_active": true, "kinetic_energy": "F 35%, K 33%, Co 32%"}, {"frequency_cm-1": 66, "symmetry": "A (∥ b)", "relative_intensity": 0, "raman_active": true, "kinetic_energy": "F 35%, K 33%, Co 32%"}, {"frequency_cm-1": 101, "symmetry": "B (⊥ b)", "relative_intensity": 1, "raman_active": true, "kinetic_energy": "K 95%"}, {"frequency_cm-1": 101, "symmetry": "A (∥ b)", "relative_intensity": 1, "raman_active": true, "kinetic_energy": "K 95%"}, {"frequency_cm-1": 122, "symmetry": "B (⊥ b)", "relative_intensity": 11, "raman_active": true, "kinetic_energy": "K 65%, F 22%"}, {"frequency_cm-1": 122, "symmetry": "A (∥ b)", "relative_intensity": 10, "raman_active": true, "kinetic_energy": "K 65%, F 22%"}, {"frequency_cm-1": 124, "symmetry": "B (⊥ b)", "relative_intensity": 37, "raman_active": true, "kinetic_energy": "K 59%, F 32%"}, {"frequency_cm-1": 125, "symmetry": "A (∥ b)", "relative_intensity": 37, "raman_active": true, "kinetic_energy": "K 59%, F 32%"}, {"frequency_cm-1": 145, "symmetry": "A (∥ b)", "relative_intensity": 0, "raman_active": true, "kinetic_energy": "F 55%, K 25%, Co 20%"}, {"frequency_cm-1": 146, "symmetry": "B (⊥ b)", "relative_intensity": 0, "raman_active": true, "kinetic_energy": "F 81%"}, {"frequency_cm-1": 147, "symmetry": "A (∥ b)", "relative_intensity": 0, "raman_active": true, "kinetic_energy": "F 66%, K 19%"}, {"frequency_cm-1": 148, "symmetry": "B (⊥ b)", "relative_intensity": 20, "raman_active": true, "kinetic_energy": "K 80%"}, {"frequency_cm-1": 155, "symmetry": "B (⊥ b)", "relative_intensity": 0, "raman_active": true, "kinetic_energy": "F 88%"}, {"frequency_cm-1": 155, "symmetry": "A (∥ b)", "relative_intensity": 0, "raman_active": true, "kinetic_energy": "F 90%"}, {"frequency_cm-1": 162, "symmetry": "B (⊥ b)", "relative_intensity": 22, "raman_active": true, "kinetic_energy": "K 76%, F 19%"}, {"frequency_cm-1": 169, "symmetry": "A (∥ b)", "relative_intensity": 0, "raman_active": true, "kinetic_energy": "F 99%"}, {"frequency_cm-1": 169, "symmetry": "B (⊥ b)", "relative_intensity": 1, "raman_active": true, "kinetic_energy": "F 97%"}, {"frequency_cm-1": 183, "symmetry": "A (∥ b)", "relative_intensity": 0, "raman_active": true, "kinetic_energy": "K 60%, Co 30%"}, {"frequency_cm-1": 187, "symmetry": "B (⊥ b)", "relative_intensity": 0, "raman_active": true, "kinetic_energy": "F 95%"}, {"frequency_cm-1": 190, "symmetry": "A (∥ b)", "relative_intensity": 0, "raman_active": true, "kinetic_energy": "F 95%"}, {"frequency_cm-1": 209, "symmetry": "B (⊥ b)", "relative_intensity": 22, "raman_active": true, "kinetic_energy": "F 68%, Co 31%"}, {"frequency_cm-1": 211, "symmetry": "A (∥ b)", "relative_intensity": 18, "raman_active": true, "kinetic_energy": "F 70%, Co 30%"}, {"frequency_cm-1": 223, "symmetry": "B (⊥ b)", "relative_intensity": 47, "raman_active": true, "kinetic_energy": "F 69%, Co 30%"}, {"frequency_cm-1": 223, "symmetry": "A (∥ b)", "relative_intensity": 49, "raman_active": true, "kinetic_energy": "F 70%, Co 30%"}, {"frequency_cm-1": 251, "symmetry": "B (⊥ b)", "relative_intensity": 44, "raman_active": true, "kinetic_energy": "F 67%, Co 31%"}, {"frequency_cm-1": 288, "symmetry": "A (∥ b)", "relative_intensity": 0, "raman_active": true, "kinetic_energy": "F 80%, Co 16%"}, {"frequency_cm-1": 378, "symmetry": "B (⊥ b)", "relative_intensity": 100, "raman_active": true, "kinetic_energy": "F 84%", "motion": "stretches Co–F"}, {"frequency_cm-1": 419, "symmetry": "A (∥ b)", "relative_intensity": 1, "raman_active": true, "kinetic_energy": "F 72%, Co 27%", "motion": "stretches Co–F"}, {"frequency_cm-1": 442, "symmetry": "B (⊥ b)", "relative_intensity": 40, "raman_active": true, "kinetic_energy": "F 85%", "motion": "stretches Co–F"}, {"frequency_cm-1": 443, "symmetry": "A (∥ b)", "relative_intensity": 42, "raman_active": true, "kinetic_energy": "F 84%, Co 16%", "motion": "stretches Co–F"}, {"frequency_cm-1": 448, "symmetry": "A (∥ b)", "relative_intensity": 65, "raman_active": true, "kinetic_energy": "F 83%, Co 17%", "motion": "stretches Co–F"}, {"frequency_cm-1": 448, "symmetry": "B (⊥ b)", "relative_intensity": 67, "raman_active": true, "kinetic_energy": "F 83%, Co 17%", "motion": "stretches Co–F"}, {"frequency_cm-1": 456, "symmetry": "B (⊥ b)", "relative_intensity": 32, "raman_active": true, "kinetic_energy": "F 90%", "motion": "stretches Co–F"}]}, "ground_state": {"method": "r²SCAN+U", "program": "dft", "energy_above_hull_meV_per_atom": 0, "magnetic_order": "antiferromagnetic"}, "notes_on_the_results": {"notes": ["The Born charges, as means over directions and each element's atoms, are 1.18 for K, 2.17 for Co and −1.13 for F. A line's dipole needn't follow from the mean Born charges, since their principal values run from −1.76 to −0.78 for F.", "The remaining notes are on the crystal's structure and ground state.", "The crystal's structure is within 0.1 Å of space group I4/mmm.", "The crystal's relaxation began in space group I4/mmm with 12 atoms in the primitive cell, and didn't keep that symmetry."]}, "run_times": {"this_property": ["r²SCAN+U finite-difference Γ-point phonons with their ground state (24 atoms, 32 k-points, spin-polarised): 3.6 h on 16 vCPUs (AMD EPYC).", "r²SCAN+U single point with Berry-phase polarisation, 73 runs (24 atoms, 48 k-points, spin-polarised): 20 to 50 s each on 16 vCPUs, summing to 41 min.", "HSE06 single point (24 atoms, 9 k-points, spin-polarised): 6.2 min on 16 vCPUs (AMD EPYC).", "HSE06 DFPT permittivity and Born charges with their ground state (24 atoms, 9 k-points, further k-points of its own for the field's response, spin-polarised): 3.0 min on 32 vCPUs (AMD EPYC).", "Together these used 71 vCPU-hours."]}}